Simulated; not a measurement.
{"formula": "KCu4AsS4", "space_group": "P2_1", "property": "relaxed structure and ground state", "method": {"name": "PBEsol", "program": "dft", "in_general": "The crystal is relaxed with density functional theory in a plane-wave PAW code, using PBEsol, a GGA functional, with spin. DFT starts from a learned potential's guess (PET-MAD or PET-OMat) where that lies near the starting structure, and from the starting structure too where the guess goes far. A few collinear magnetic orders are tried wherever a moment survives, and the relaxation keeps the starting symmetry unless such an order lowers it. All this is at 0 K, for perfectly ordered crystals, without zero-point energy, spin–orbit coupling, a Hubbard U or long-range dispersion forces."}, "structure": {"cell": {"a": 6.42, "b": 6.31, "c": 9.43, "beta": 102.21}, "sites": [["K", "2a", 0.1731, 0, 0.1361], ["Cu", "2a", 0.1381, 0.4896, 0.3901], ["Cu", "2a", 0.2061, 0.1383, 0.5492], ["Cu", "2a", 0.4228, 0.1193, 0.8734], ["Cu", "2a", 0.4742, 0.8338, 0.5264], ["As", "2a", 0.3029, 0.6465, 0.7387], ["S", "2a", 0.0353, 0.4384, 0.6028], ["S", "2a", 0.1129, 0.9128, 0.8069], ["S", "2a", 0.3499, 0.4454, 0.9463], ["S", "2a", 0.4402, 0.6187, 0.3402]], "relaxed_in": "PBEsol", "starting_structure": "a measured one from the Crystallography Open Database", "before_relaxation": {"space_group": "P2_1", "cell": {"a": 6.616, "b": 6.387, "c": 9.557, "beta": 103.38}, "sites": [["K", "2a", 0.1787, 0, 0.1367], ["Cu", "2a", 0.1379, 0.4965, 0.3891], ["Cu", "2a", 0.2065, 0.1414, 0.5634], ["Cu", "2a", 0.426, 0.1211, 0.8755], ["Cu", "2a", 0.4773, 0.8515, 0.5144], ["As", "2a", 0.2947, 0.6365, 0.7478], ["S", "2a", 0.035, 0.4436, 0.6034], ["S", "2a", 0.1169, 0.9042, 0.8069], ["S", "2a", 0.3341, 0.4398, 0.9491], ["S", "2a", 0.4385, 0.6191, 0.3415]]}}, "values": {"volume_Å3_per_atom": 18.67, "density_g_per_cm3": 4.42, "formation_energy_eV_per_atom": -0.395, "band_gap_eV": 1.08, "least_direct_gap_eV": 1.08, "magnetic_order": "none"}, "measured": ["Measured at an unlisted temperature: a = 6.616 Å, b = 6.387 Å, c = 9.557 Å and β = 103.38° (Yao et al., Journal of Solid State Chemistry, 2012; COD 1562758). The relaxed volume is 5.0% smaller. In the measured cell, the relaxed fractional coordinates put every atom within 0.17 Å of its measured place."], "notes_on_the_results": {"notes": ["Relaxed KCu₄AsS₄: space group P2_1, 20 atoms in the primitive cell, 18.67 Å³ per atom, 4.42 g/cm³", "Neighbours: K has 7 S at 3.07 to 3.64 Å, 2 Cu at 3.31 and 3.55 Å and 2 As at 3.45 and 3.62 Å [2 more S at 4.20 to 4.22 Å]. Cu1 has 4 S (2 at 2.24, 1 at 2.26 and 1 at 3.05 Å) and 3 Cu (1 at 2.57, 1 at 2.64 and 1 at 2.66 Å) [CuS₄, with angles of 86 to 132°; 1 more S at 3.66 Å]. Cu2 has 4 S (3 at 2.26 to 2.30 and 1 at 2.98 Å) and 4 Cu (1 at 2.57, 2 at 2.62 and 1 at 2.66 Å). Cu3 has 4 S at 2.25 to 2.36 Å [CuS₄ tetrahedron, angles 103 to 114°]. Cu4 has 2 S at 2.19 and 2.20 Å (159° apart), 3 Cu (2 at 2.62 and 1 at 2.64 Å) and 1 As at 2.75 Å. As has 3 S (1 at 2.25, 1 at 2.30 and 1 at 2.32 Å), 1 Cu at 2.75 Å and 1 K at 3.45 Å. S1 has 4 Cu (2 at 2.26, 1 at 2.30 and 1 at 3.05 Å), 1 As at 2.32 Å and 1 K at 3.07 Å. S2 has 3 Cu (1 at 2.24, 1 at 2.35 and 1 at 2.98 Å), 1 As at 2.25 Å and 2 K at 3.10 and 3.30 Å. S3 has 2 Cu at 2.25 and 2.27 Å, 1 As at 2.30 Å and 3 K (1 at 3.30, 1 at 3.33 and 1 at 3.64 Å). S4 has 5 Cu at 2.19 to 2.36 Å and 1 K at 3.32 Å.", "DFT ends in this structure both from the starting structure and from a learned potential's guess.", "Formation energy: −0.395 eV per atom, from bcc K (space group Im-3m), fcc Cu (space group Fm-3m), grey As (space group R-3m) and orthorhombic S₈ (space group Fddd).", "Magnetism: no moments survive from a start with parallel spins.", "Band gap (PBEsol): 1.08 eV, direct, at a point near k = (0.2, 0, −0.17). Here k is in the reciprocal axes of the conventional cell."]}, "run_times": {"this_calculation": ["PBEsol single point, 3 runs (20 atoms): from 40 s (24 k-points, spin-polarised) to 52 s (96 k-points) on 4 vCPUs (Intel Xeon), summing to 2.2 min.", "PBEsol relaxation, 2 runs (20 atoms): 33 s (18 k-points, 6 steps) and 47 s (24 k-points, 7 steps) on 4 vCPUs (Intel Xeon).", "PBEsol single point with band energies (20 atoms, 24 k-points, bands at 76 k-points): 21 s on 16 vCPUs (AMD EPYC).", "PBEsol single point with band energies, 2 runs (20 atoms, 24 k-points): 25 s (bands at 11 k-points) and 39 s (bands at 22 k-points) on 4 vCPUs (Intel Xeon).", "Together these used 24 vCPU-minutes."]}}